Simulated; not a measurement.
{"formula": "CaIn2S4", "space_group": "Cccm", "property": "effective masses", "method": {"name": "r²SCAN without spin–orbit coupling or phonons, as the bare bands' conductivity masses, averaged over each edge's carriers at 300 K", "program": "The DFT code and BoltzTraP2 26.3.1", "known_error": "In our tests against HSE06 with spin–orbit coupling, r²SCAN's mean masses were 8% off for the electrons of 12 semiconductors and 13% off for the holes of nine, which were mostly too light."}, "notes": ["A carrier's mass is the harmonic mean over directions.", "The distance to the next band is the least at one k-point, among the states within 0.1 eV of the edge.", "Coordinates of k are in the reciprocal axes of the conventional cell.", "The remaining notes are on the crystal's structure and ground state.", "The gap in r²SCAN is typically 20 to 30% too narrow, by our tests."], "values": {"electron_mass_mₑ": 0.51, "electron_masses_by_direction_mₑ": {"along a": 0.26, "along c": 0.78, "along b": 1.3}, "electron_density_of_states_mass_mₑ": 0.69, "effective_density_of_conduction_states_at_300_K_per_cm3": 1.4e+19, "conduction_bottom_at": "Γ", "distance_to_the_next_conduction_band_eV": 0.75, "hole_mass_mₑ": 0.88, "hole_masses_by_direction_mₑ": {"along b": 0.54, "along c": 1.1, "along a": 1.6}, "hole_density_of_states_mass_mₑ": 1.7, "effective_density_of_valence_states_at_300_K_per_cm3": 5.5e+19, "valence_top_at": "near k = (0, 0, 0.39)", "distance_to_the_next_valence_band_eV": 0.0}, "structure": {"cell": {"a": 6.544, "b": 10.208, "c": 10.259}, "sites": [["Ca", "4a", 0, 0, 0.25], ["In", "8l", 0.0036, 0.2813, 0], ["S", "8k", 0.25, 0.25, 0.1818], ["S", "8l", 0.2117, 0.9292, 0]], "relaxed_in": "r²SCAN", "starting_structure": "a calculated one from the Open Quantum Materials Database"}, "ground_state": {"method": "r²SCAN", "program": "dft", "energy_above_hull_meV_per_atom": 41, "magnetic_order": "none"}, "run_times": {"this_property": ["r²SCAN single point with band energies (14 atoms, 32 k-points, bands at 32 k-points): 15 s on 4 vCPUs (AMD EPYC).", "r²SCAN single point with band energies, 5 runs (14 atoms, 32 k-points): from 15 s (bands at 260 k-points) to 44 s (bands at 320 k-points) on 16 vCPUs (AMD EPYC), summing to 2.3 min.", "BoltzTraP2, band interpolation and Boltzmann transport (14 atoms, 6 bands, 717 irreducible k-points): 13 s on 4 vCPUs (AMD EPYC).", "Together these used 38 vCPU-minutes."]}}